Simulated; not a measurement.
{"formula": "YRhGe", "space_group": "Cmcm", "property": "optical response and colour of a metal", "method": {"name": "r²SCAN", "program": "dft", "known_error": "In our tests on 21 metals, its reflectance near 633 nm missed the measured one by 4 percentage points in the median, but by 19 to 28 in copper, TiN and AuAl₂, and in an earlier test by 38 in VN."}, "notes": ["The spectrum is that of independent particles, without local fields or spin–orbit coupling. The free electrons' damping isn't calculated, but taken as 0.1 eV. The transitions between bands are smeared by 0.1 eV, and their lifetimes, which would smooth peaks and dips, are left out.", "A reflectance is a flat surface's at normal incidence, and the colour is that of its mirror reflection in daylight. They and ε are means over polarisations. The film is free-standing and has that mean ε, and the sunlight is AM1.5G. The sphere is far smaller than the wavelength, and a value for a range is a mean over photon energy.", "The lowest plasmon is taken as the first energy at which ε₁ rises through zero with an ε₂ under 2, or under 5 if that zero is sharp. The strongest peak of energy loss can lie far higher. Over 8 eV ε₁ often grazes zero, so the plasmon can be many eV wide, and another zero could have counted. Its energy hasn't been tested against measurement."], "caution": "The crystal's structure or ground state is in some doubt; see the notes after the results.", "values": {"unscreened_plasma_energy_of_free_electrons_eV": 3.49, "least_unscreened_plasma_energy_over_polarisations_eV": 2.52, "polarisation_of_plasmon_and_onset": "along a", "lowest_plasmon_eV": 16.63, "interband_onset_eV": null, "reflectance_percent": {"450 nm": 51, "550 nm": 57, "633 nm": 56, "650 nm": 55}, "permittivity_at_633_nm": {"ε1": 2.0, "ε2": 26}, "interband_ε2": {"0.5 eV": 25, "0.75 eV": 22, "1 eV": 25, "1.25 eV": 27, "1.5 eV": 25, "2 eV": 26, "3 eV": 11, "5 eV": 8.3}, "colour_CIELAB": {"L*": 80, "a*": -3, "b*": 5, "C*": 6}, "sunlight_absorbed_by_an_opaque_piece_percent": 46, "daylight_through_a_10_nm_film_percent": 20, "width_of_hyperbolic_range_eV": 0.0, "absorption_of_a_small_sphere_in_water_um2_per_um3": {"400 to 700 nm": 16, "700 to 1350 nm": 4.5}, "mean_interband_ε2_from_800_to_2500_nm": 25}, "structure": {"cell": {"a": 3.65, "b": 10.681, "c": 5.762}, "sites": [["Y", "4c", 0, 0.3178, 0.25], ["Rh", "4a", 0, 0, 0], ["Ge", "4c", 0, 0.6032, 0.25]], "relaxed_in": "r²SCAN", "starting_structure": "a calculated one from the Open Quantum Materials Database"}, "ground_state": {"method": "r²SCAN", "program": "dft", "energy_above_hull_meV_per_atom": 32, "magnetic_order": "none"}, "notes_on_the_results": {"notes": ["The free electrons' plasma energy is 3.49 eV (4.1 along a, 2.5 along b and 3.7 along c). The plasmon is given for light polarised along a, where the crystal conducts best. That polarisation's ε₁ first rises through zero at 0.72 eV, but with an ε₂ of 35 that is too damped to count as a plasmon. The lowest zero that is sharp, or has little loss, is the plasmon at 16.63 eV.", "Up to 8 eV, the mean ε₂ of the transitions between bands has a local peak of 27 at 1.2 eV. For light polarised along a, the ε₂ of the transitions between bands is already over 1 at 0.3 eV, the lowest energy that is looked at, so no onset is given. A clear window, in which it stays under 1 just above the plasmon, is looked for only where the plasmon lies under 5 eV.", "At 633 nm, by axis, ε is −2.0 + 37i along a, 7.0 + 18i along b and 0.91 + 25i along c. Depending on the polarisation, it reflects 64% along a, 47% along b and 56% along c, a contrast of 17 points.", "The absorption of a small sphere of it in water has no strong, clear peak between 0.5 and 5 eV, but rises to 56 μm² per μm³ by 5 eV. The sphere's plasmon needs ε₁ near −3.5 and a small ε₂.", "From 3.98 eV to 6.15 eV, ε₁ is negative for one polarisation and positive for another, and that is the widest of several such stretches. But to count as hyperbolic it has to be larger in size than ε₂ in both, and no such range is 0.05 eV wide. Within that stretch it comes nearest at 5.86 eV, where ε is −1.9 + 7.5i along a, 0.61 + 8.5i along b and 2.0 + 7.8i along c.", "The remaining notes are on the crystal's structure and ground state.", "The crystal lies 32 meV per atom above another structure of this formula, one from the Materials Project in space group Pnma."]}, "run_times": {"this_property": ["r²SCAN single point with independent-particle optics (6 atoms, 480 k-points, 240-point k-mesh for the optics, 98 bands, k·p interpolation between the k-points): 52 s on 4 vCPUs (AMD EPYC)."]}}